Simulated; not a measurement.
{"formula": "LiBH4", "space_group": "Ama2", "property": "Bader charges", "method": {"name": "r²SCAN, with Bader's analysis of the density", "program": "our DFT code", "known_error": "In our tests on over 100 crystals, our DFT code's and VASP's mean charges of an element differed by 0.01 e in the median, and by about 0.3 e at most, in perchlorates, where our DFT code's match a calculation with all the electrons."}, "notes": ["A Bader charge is not an oxidation state: in a salt it's usually smaller, and in an alloy it also counts how the atoms share the space.", "Our own script averages the atoms' charges, and gives any maximum of the density on a bond between two like atoms of a non-metal or metalloid to those atoms.", "The remaining notes are on the crystal's structure and ground state.", "A real form can lie above another if it is made at high pressure or temperature. DFT can also misrank two forms, as r²SCAN puts rutile above anatase, and hcp Co above bcc.", "The gap in r²SCAN is typically 20 to 30% too narrow, by our tests."], "caution": "The crystal's structure or ground state is in some doubt; see the notes after the results.", "values": {"mean_charges_e": {"Li": 0.91, "B": 1.78, "H": -0.67}, "mean_basin_volumes_Å3": {"Li": 3.8, "B": 4.0, "H": 10.6}}, "structure": {"cell": {"a": 6.275, "b": 5.653, "c": 5.642}, "sites": [["Li", "4a", 0, 0, 0], ["B", "4b", 0.25, 0.2359, 0.2385], ["H", "4b", 0.25, 0.0206, 0.2398], ["H", "4b", 0.25, 0.2878, 0.4473], ["H", "8c", 0.0922, 0.3152, 0.1408]], "relaxed_in": "r²SCAN", "starting_structure": "a calculated one from the Materials Project"}, "ground_state": {"method": "r²SCAN", "program": "our DFT code", "energy_above_hull_meV_per_atom": 20, "magnetic_order": "none"}, "notes_on_the_results": {"notes": ["The remaining notes are on the crystal's structure and ground state.", "The crystal lies 20 meV per atom above another structure of this formula, one from the Materials Project in space group Pnma."]}, "run_times": {"this_property": ["Our DFT code, r²SCAN single point with Bader charges (12 atoms, 392 k-points): 16 s on 4 vCPUs (AMD EPYC)."]}}